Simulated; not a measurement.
{"material": "amorphous SiO₂/largely crystalline HfO₂ with an oxide layer of 75% Ba and 25% W", "family": "dipole layers between amorphous silica and largely crystalline hafnia", "design": {"dopant": "W", "codopant": "Ba", "share": 75}, "added_cations_1e14_per_cm2": {"Ba": 5.44, "W": 1.81}, "method": "Learned potentials made this structure. NEP89 quenched the two films, and PET-MAD relaxed them, and then, with every mass set to 25 u, melted the middle of the stack at 5000 K, held it at 3200 K for 4.5 ps, cooled it to 1400 K in 9 ps and then to 100 K, and relaxed it. r²SCAN at 500 eV (PAW, Γ point, dipole correction) then relaxed it for up to 12 steps, towards 0.12 eV/Å. Atoms tagged 0 stayed where the potentials put them, and those tagged 2 moved as one body. The undoped stacks' and crystalline oxides' values were calculated beforehand in the DFT code, with the same PAW files. A threshold shift is the vacuum step of a blank, which is the same stack with a layer of HfO₂, less this stack's.", "check_against_measurements": "This method missed its check: for six elements, differences between mean shifts were 0.32 V off, where 0.25 was allowed and predicting no change gives 0.44. That supports a large change's direction, and not its size. The other quantities are unchecked. No measured shift was compared for Ba. No measured shift was compared for W.", "limits": "There is no silicon channel, gate metal or fixed charge, and the layer was put at the interface by hand. The potentials have no explicit long-range electrostatics. PET-MAD's energies favour large dipoles more than r²SCAN's do, so it probably exaggerates differences between layers. The slab's free faces can set its gap. The melt's height is fixed by an assumed volume for each oxide, which the added thickness mostly repeats.", "note": "This is one small glass. Its step scatters from glass to glass by 0.6 to 1.2 V, depending on the layer, so only the mean of many is a prediction. A state's shares are as the DFT code divides it among the atoms, and another division would give other shares.", "zero_of_the_shifts": "The blank only adds HfO₂ to HfO₂, which should shift nothing, yet its vacuum step lies 0.26 ± 0.05 V from that of the stack with no layer, for an unknown cause. So the zero of these shifts is unsure by about that much, and those from the blank were mostly more negative than the measured ones.", "threshold_shift_of_all_cells_V": {"mean": -1.109, "standard_error": 0.077, "cells": 126, "mean_from_the_stack_with_no_layer": -0.844}, "r2SCAN": {"vacuum_step_hafnia_less_silica_eV": 1.109, "slab_gap_eV": 3.055, "highest_filled_state_shares": {"O": 0.96, "Si": 0.0, "Hf": 0.04, "W": 0.0, "Ba": 0.0}, "lowest_empty_state_shares": {"O": 0.7, "Si": 0.22, "Hf": 0.0, "W": 0.0, "Ba": 0.07}, "threshold_shift_V": -2.28, "largest_force_left_eV_per_angstrom": 0.11, "dopants": {"Ba": {"effective_coordination_number": 4.95, "oxygen_bond_angstrom": 2.665, "share_of_its_oxygens_on_Si": 0.32, "share_of_its_oxygens_on_Hf": 0.64}, "W": {"effective_coordination_number": 4.47, "oxygen_bond_angstrom": 1.839, "share_of_its_oxygens_on_Si": 0.11, "share_of_its_oxygens_on_Hf": 0.56}}, "Si_O_Si_bridges": 46, "oxygens_on_one_Si": 5, "O_O_bonds": 0}, "structure_from_the_learned_potentials": {"cell_angstrom": [10.5, 10.5, 30.0], "elements": "O O O O O Si Si O O O O O O O Si O O Si O O O Si Si Si Si O O Si O O O Si O Si O O O O O O O Si O O O Si O Si O O Si Si O O Si O Si O O Si Si O O O Si O Si O O Si O Si Hf Hf Hf Hf Hf O O O O Hf O O Hf O Hf Hf Hf O O O O Hf O Hf O O O O O O O O O O O O O O O Hf Hf O Hf O Hf O O O Hf O Hf O O O O Hf O Hf O Hf Hf Hf O O O O O O O O O Hf W Ba W Ba O O O O O O Ba O O Ba Ba O O Ba O O", "tags": "11101111001111100001111010001011000001101101100001000001001011000110000121212121212221212211122211122221221121121221221211112211111121221221221111111111111111111111", "positions_angstrom": [[2.42, 6.702, 12.857], [2.296, 7.822, 10.556], [2.242, 4.543, 10.073], [6.349, 4.383, 5.823], [7.121, 9.024, 9.308], [3.151, 7.786, 11.978], [3.316, 2.693, 13.48], [4.736, 7.746, 11.594], [3.03, 7.819, 6.175], [0.044, 4.913, 8.553], [10.164, 0.352, 9.942], [8.842, 1.716, 11.821], [7.319, 7.518, 11.455], [6.168, 5.828, 12.639], [2.143, 0.042, 12.026], [4.617, 9.996, 6.344], [5.6, 1.878, 5.829], [1.66, 4.864, 8.61], [2.139, 3.711, 7.577], [4.715, 5.305, 10.701], [7.689, 3.889, 12.215], [7.507, 5.164, 13.298], [2.472, 9.023, 9.474], [7.954, 4.515, 6.087], [5.848, 6.542, 11.143], [3.749, 8.804, 8.524], [10.024, 2.492, 7.509], [2.183, 3.877, 5.956], [6.798, 2.469, 10.084], [4.959, 3.397, 7.902], [0.521, 0.059, 12.314], [8.055, 2.907, 11.036], [3.728, 3.622, 5.527], [8.817, 10.15, 6.223], [9.662, 0.844, 5.492], [1.021, 2.878, 5.361], [1.15, 9.013, 8.522], [7.061, 4.653, 14.799], [6.3, 6.588, 9.465], [2.187, 6.271, 8.014], [2.82, 1.325, 12.675], [3.685, 4.112, 10.821], [5.723, 0.973, 8.302], [9.556, 8.311, 9.935], [2.486, 10.381, 10.409], [6.803, 7.678, 8.374], [1.872, 5.429, 5.548], [10.202, 9.527, 9.006], [5.679, 7.827, 7.205], [2.944, 9.279, 12.687], [5.149, 3.364, 6.275], [10.038, 2.383, 5.881], [9.385, 9.998, 7.724], [8.171, 4.303, 7.703], [5.798, 0.552, 6.72], [4.266, 2.682, 10.199], [9.48, 3.697, 8.451], [8.848, 3.365, 5.341], [4.916, 2.466, 13.702], [4.233, 8.568, 7.01], [8.054, 8.611, 10.593], [9.192, 3.458, 10.014], [7.244, 10.468, 6.34], [8.555, 5.945, 5.571], [9.135, 7.288, 6.29], [3.151, 3.854, 12.315], [5.453, 2.395, 9.104], [8.223, 7.359, 7.649], [0.26, 7.228, 6.468], [1.817, 6.752, 6.503], [8.934, 8.699, 5.488], [9.66, 0.376, 11.481], [0.958, 1.24, 24.223], [4.904, 4.735, 20.451], [3.552, 2.99, 23.138], [10.465, 8.188, 20.499], [8.801, 6.49, 23.115], [3.917, 2.982, 21.066], [2.436, 4.738, 22.842], [6.279, 9.99, 20.794], [7.681, 4.741, 22.83], [10.268, 4.608, 20.552], [4.923, 2.994, 24.611], [7.365, 9.984, 24.648], [6.217, 1.238, 24.234], [1.08, 10.068, 20.831], [3.553, 6.492, 23.135], [7.711, 2.883, 18.91], [8.799, 9.99, 23.114], [2.11, 2.987, 24.659], [6.261, 3.143, 20.251], [8.501, 10.078, 17.281], [3.571, 4.867, 18.995], [6.218, 4.74, 24.231], [10.167, 2.989, 24.59], [0.962, 4.737, 24.225], [9.13, 1.32, 18.988], [4.945, 4.152, 16.297], [6.282, 6.429, 20.669], [4.962, 1.246, 22.653], [4.963, 8.24, 22.651], [7.366, 6.49, 24.646], [2.108, 6.49, 24.652], [3.782, 9.898, 21.047], [7.682, 8.239, 22.827], [10.21, 1.243, 22.633], [7.229, 3.195, 17.004], [0.949, 3.058, 20.121], [10.21, 8.244, 22.635], [6.225, 5.173, 18.488], [1.93, 6.201, 17.154], [6.219, 8.237, 24.23], [7.785, 9.958, 19.381], [7.366, 2.991, 24.648], [0.962, 8.241, 24.222], [3.754, 6.586, 20.969], [3.551, 9.993, 23.134], [4.922, 9.993, 24.606], [6.589, 1.059, 18.879], [2.107, 9.99, 24.655], [2.539, 9.943, 19.44], [9.044, 6.51, 20.99], [5.12, 1.303, 20.459], [4.6, 1.314, 16.448], [10.168, 6.491, 24.589], [4.922, 6.491, 24.611], [10.054, 1.991, 16.338], [5.189, 8.217, 20.533], [9.114, 8.136, 19.027], [2.566, 6.612, 18.97], [0.976, 6.242, 20.218], [7.754, 6.506, 19.266], [8.799, 2.991, 23.115], [10.496, 1.353, 20.52], [2.434, 1.242, 22.84], [10.21, 4.738, 22.637], [8.875, 4.67, 19.092], [2.437, 8.244, 22.842], [4.96, 4.744, 22.652], [1.015, 0.715, 18.502], [10.166, 9.996, 24.588], [7.681, 1.239, 22.836], [3.85, 8.333, 18.909], [5.919, 2.29, 15.544], [10.122, 0.5, 17.194], [2.701, 2.841, 17.481], [6.441, 5.268, 16.594], [5.661, 9.536, 16.684], [9.026, 2.896, 21.024], [6.676, 0.612, 14.794], [6.605, 8.304, 18.914], [3.759, 0.99, 19.043], [5.529, 6.719, 16.102], [8.917, 5.908, 13.354], [5.836, 0.244, 12.612], [2.511, 3.189, 14.738], [9.072, 9.957, 20.94], [10.244, 7.432, 16.644], [3.314, 5.683, 15.034], [1.279, 8.373, 18.908], [0.494, 9.87, 16.154], [0.211, 5.893, 11.727], [7.991, 6.246, 17.084], [8.416, 9.815, 11.649]]}, "structure_after_r2SCAN": {"cell_angstrom": [10.5, 10.5, 30.0], "elements": "O O O O O Si Si O O O O O O O Si O O Si O O O Si Si Si Si O O Si O O O Si O Si O O O O O O O Si O O O Si O Si O O Si Si O O Si O Si O O Si Si O O O Si O Si O O Si O Si Hf Hf Hf Hf Hf O O O O Hf O O Hf O Hf Hf Hf O O O O Hf O Hf O O O O O O O O O O O O O O O Hf Hf O Hf O Hf O O O Hf O Hf O O O O Hf O Hf O Hf Hf Hf O O O O O O O O O Hf W Ba W Ba O O O O O O Ba O O Ba Ba O O Ba O O", "tags": "11101111001111100001111010001011000001101101100001000001001011000110000121212121212221212211122211122221221121121221221211112211111121221221221111111111111111111111", "positions_angstrom": [[2.357, 6.43, 12.73], [2.291, 7.662, 10.47], [2.245, 4.511, 10.065], [6.349, 4.383, 5.823], [7.109, 9.001, 9.324], [3.082, 7.566, 11.922], [3.358, 2.427, 13.394], [4.692, 7.596, 11.585], [3.03, 7.819, 6.175], [0.044, 4.913, 8.553], [10.129, 0.33, 9.963], [8.788, 1.659, 11.824], [7.348, 7.41, 11.415], [6.186, 5.734, 12.627], [2.067, -0.161, 12.032], [4.617, 9.996, 6.344], [5.6, 1.878, 5.829], [1.66, 4.864, 8.61], [2.139, 3.711, 7.577], [4.759, 5.159, 10.679], [7.914, 4.031, 12.056], [7.505, 5.056, 13.331], [2.458, 8.922, 9.47], [7.954, 4.515, 6.087], [5.848, 6.43, 11.133], [3.749, 8.804, 8.524], [10.024, 2.492, 7.509], [2.183, 3.877, 5.956], [6.785, 2.51, 10.068], [4.959, 3.397, 7.902], [0.45, -0.082, 12.324], [8.075, 2.87, 11.005], [3.728, 3.622, 5.527], [8.817, 10.15, 6.223], [9.662, 0.844, 5.492], [1.021, 2.878, 5.361], [1.15, 9.013, 8.522], [7.041, 4.227, 14.633], [6.277, 6.559, 9.434], [2.187, 6.271, 8.014], [2.806, 1.106, 12.588], [3.668, 4.013, 10.812], [5.723, 0.973, 8.302], [9.556, 8.286, 9.909], [2.439, 10.238, 10.427], [6.803, 7.678, 8.374], [1.872, 5.429, 5.548], [10.202, 9.527, 9.006], [5.679, 7.827, 7.205], [2.804, 9.028, 12.663], [5.149, 3.364, 6.275], [10.038, 2.383, 5.881], [9.385, 9.998, 7.724], [8.171, 4.303, 7.703], [5.798, 0.552, 6.72], [4.212, 2.592, 10.141], [9.48, 3.697, 8.451], [8.848, 3.365, 5.341], [4.948, 2.134, 13.524], [4.233, 8.568, 7.01], [8.062, 8.546, 10.586], [9.247, 3.327, 9.974], [7.244, 10.468, 6.34], [8.555, 5.945, 5.571], [9.135, 7.288, 6.29], [3.183, 3.663, 12.295], [5.442, 2.387, 9.106], [8.223, 7.359, 7.649], [0.26, 7.228, 6.468], [1.817, 6.752, 6.503], [8.934, 8.699, 5.488], [9.61, 0.314, 11.505], [0.926, 0.425, 23.989], [4.848, 3.946, 20.233], [3.521, 2.175, 22.904], [10.44, 7.396, 20.285], [8.769, 5.675, 22.881], [3.892, 2.159, 20.81], [2.404, 3.924, 22.608], [6.265, 9.212, 20.555], [7.649, 3.926, 22.596], [10.219, 3.806, 20.33], [4.891, 2.179, 24.378], [7.334, 9.169, 24.414], [6.186, 0.423, 24.0], [1.065, 9.283, 20.609], [3.522, 5.677, 22.901], [7.716, 2.069, 18.696], [8.767, 9.175, 22.88], [2.078, 2.173, 24.425], [6.214, 2.375, 19.944], [8.507, 9.266, 17.025], [3.494, 4.062, 18.787], [6.186, 3.925, 23.998], [10.136, 2.175, 24.356], [0.93, 3.922, 23.991], [9.121, 0.494, 18.731], [4.905, 3.619, 16.029], [6.263, 5.652, 20.512], [4.931, 0.431, 22.419], [4.931, 7.425, 22.417], [7.335, 5.675, 24.412], [2.076, 5.675, 24.418], [3.759, 9.113, 20.803], [7.65, 7.424, 22.593], [10.178, 0.428, 22.399], [7.151, 2.579, 16.847], [0.893, 2.259, 19.868], [10.179, 7.429, 22.401], [6.054, 4.575, 18.299], [1.841, 5.448, 16.965], [6.187, 7.422, 23.996], [7.77, 9.148, 19.162], [7.334, 2.176, 24.414], [0.93, 7.426, 23.988], [3.715, 5.794, 20.72], [3.519, 9.178, 22.9], [4.89, 9.178, 24.372], [6.575, 0.257, 18.61], [2.075, 9.176, 24.422], [2.511, 9.146, 19.205], [9.027, 5.706, 20.77], [5.084, 0.507, 20.208], [4.503, 0.785, 16.164], [10.137, 5.676, 24.355], [4.89, 5.677, 24.377], [10.02, 1.218, 16.097], [5.16, 7.424, 20.309], [9.079, 7.347, 18.826], [2.52, 5.828, 18.775], [0.927, 5.43, 19.986], [7.728, 5.736, 19.108], [8.767, 2.176, 22.881], [10.464, 0.542, 20.297], [2.403, 0.427, 22.606], [10.178, 3.923, 22.403], [8.798, 3.878, 18.892], [2.405, 7.429, 22.608], [4.929, 3.93, 22.418], [1.0, -0.093, 18.242], [10.134, 9.181, 24.354], [7.65, 0.424, 22.603], [3.813, 7.539, 18.674], [5.882, 1.774, 15.381], [10.109, -0.286, 16.94], [2.579, 2.141, 17.298], [6.34, 4.726, 16.475], [5.557, 9.025, 16.604], [8.975, 2.07, 20.767], [6.626, 0.114, 14.581], [6.573, 7.514, 18.715], [3.78, 0.139, 18.738], [5.497, 6.223, 15.994], [8.862, 5.887, 13.565], [5.696, -0.157, 12.485], [2.513, 2.839, 14.647], [9.057, 9.165, 20.71], [10.142, 6.693, 16.374], [3.263, 5.303, 14.938], [1.243, 7.58, 18.704], [0.502, 9.12, 15.872], [0.004, 5.814, 11.782], [7.976, 5.504, 16.944], [8.384, 9.74, 11.643]]}, "run_times": ["melt and quench of 2 cells with the learned potential PET-MAD, 64 runs (164 atoms): 1,806 to 5,911 s each on 4 vCPUs (AMD EPYC, Intel Xeon).", "r²SCAN relaxation, 127 runs (164 atoms): 127 to 850 s each on 16 vCPUs (AMD EPYC, Intel Xeon).", "HSE06 single point, 4 runs (164 atoms): 457 to 719 s each on 16 vCPUs (AMD EPYC)."]}